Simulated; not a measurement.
{"formula": "Mg4PdGa3", "space_group": "Pmm2", "property": "plasma frequency and Fermi velocity", "method": {"name": "r²SCAN", "program": "The DFT code and BoltzTraP2 26.3.1", "known_error": "In our tests on 28 metals, its plasma frequencies missed the measured ones by 13% in the median and were mostly too high, most of all in the magnets Fe and FeSn, at 1.7 and 2.6 times the measured."}, "notes": ["BoltzTraP2 interpolated the bands from 1595 irreducible k-points. The sums over the Fermi surface are at 300 K, without spin–orbit coupling. The plasma frequency is Drude's, unscreened. All electrons are taken to have one mean free path λ, which isn't calculated. Correlations that make electrons heavier are left out."], "structure": {"cell": {"a": 3.265, "b": 4.308, "c": 10.356}, "sites": [["Mg", "1a", 0, 0, 0], ["Mg", "1b", 0, 0.5, 0.3386], ["Mg", "1c", 0.5, 0, 0.5233], ["Mg", "1d", 0.5, 0.5, 0.8274], ["Pd", "1a", 0, 0, 0.7396], ["Ga", "1b", 0, 0.5, 0.6043], ["Ga", "1c", 0.5, 0, 0.247], ["Ga", "1d", 0.5, 0.5, 0.1011]], "relaxed_in": "r²SCAN", "starting_structure": "a calculated one from the Alexandria database"}, "values": {"plasma_frequency_eV": 5.87, "rms_fermi_velocity_1e5_m_per_s": 9.0, "resistivity_times_mean_free_path_1e-16_ohm_m2": 14.1, "lowest_plasma_frequency_eV": 3.6, "highest_plasma_frequency_eV": 7.17, "resistivity_times_mean_free_path_along_best_axis_1e-16_ohm_m2": 10.6, "resistivity_times_mean_free_path_along_worst_axis_1e-16_ohm_m2": 31.0}, "ground_state": {"method": "r²SCAN", "program": "dft", "energy_above_hull_meV_per_atom": 30, "magnetic_order": "none"}, "notes_on_the_results": {"notes": ["The plasma frequency is 7.17 eV along a, 6.25 along b and 3.60 along c, with a root mean square of 5.87. On their own k-mesh, these sums have 0.30 states per eV and atom at the Fermi level.", "The resistivity times λ is 10.6 × 10⁻¹⁶ Ω m² along a, 11.5 along b and 31.0 along c, with a harmonic mean of 14.1."]}, "run_times": {"this_property": ["r²SCAN single point with band energies (8 atoms, 324 k-points, bands at 100 k-points): 24 s on 4 vCPUs (AMD EPYC).", "r²SCAN single point with band energies, 6 runs (8 atoms, 324 k-points): from 9 s (bands at 255 k-points) to 29 s (bands at 1,595 k-points) on 16 vCPUs (AMD EPYC), summing to 1.8 min.", "BoltzTraP2, band interpolation and Boltzmann transport, 4 runs (8 atoms, 6 bands): from 10 s (255 irreducible k-points) to 23 s (1,595 irreducible k-points) on 4 vCPUs (AMD EPYC), summing to 60 s.", "Together these used 34 vCPU-minutes."]}}